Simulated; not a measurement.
{"property": "migration barrier, by several methods", "host": "GaN", "host_structure": "wurtzite", "defect": "interstitial K", "charge": 1, "unpaired_electrons": 0, "definition": "The highest point of the lowest path that was found on which the guest can travel without end in at least one direction, counted from the defect's lowest form (a form is a relaxed local minimum), at a fixed charge and spin. As for diffusion in equilibrium, the path needn't pass through that form, though a guest that starts there has to get out of it first. The guest may take a host atom's site while that atom stays beside it (within 3.3 Å for the lowest form, unless the path has a lower one, and about 4.7 Å on the way, or 0.3 Å more in the larger cell). It leaves out the energy to form the defect, and any trapping at others. That path is r²SCAN's, for travel within the (0 0 1) plane. Only this charge was tried. It needn't be the stable one at a given Fermi level.", "in_every_method": "The structures are r²SCAN's, in fixed supercells on the host's r²SCAN lattice, and the other methods' values are at those. A method shares the doubts of those that it builds on. There is no zero-point, thermal or spin–orbit term, and the two functionals have no added dispersion term. The values are for supercells with no spin polarisation, and a state with opposite moments on two parts of the defect can be lower. A charged cell has a uniform background, and no correction, which would nearly cancel in a barrier.", "check_against_measurements": "Only the two functionals were set against measurements of anything like this defect. The search can miss a lower form or path, which no later method would mend, and a measured barrier can include trapping or be along a harder direction.", "methods": [{"method": "r²SCAN", "program": "dft", "how": "Plane-wave PAW DFT, on the host's r²SCAN lattice, with the supercell fixed and all atoms free. Forms were relaxed from many starts and joined by climbing-image elastic bands, in r²SCAN at 420 eV, in 96 sites with one mean-value k-point. The search then went on from its low forms and hops in 300 sites with one mean-value k-point. In all it took 96 relaxations and 60 bands in r²SCAN. r²SCAN's barrier is from single points on the deciding structures, at 520 eV with 2×2×2 k-points. Those runs were made earlier, and aren't among the times below.", "known_error": "It missed 10 loosely measured barriers of interstitials, most in nitrides, by 0.43 eV on average (at worst 1.15 too low).", "barrier_eV": 0.48}, {"method": "HSE06", "program": "dft", "how": "r²SCAN's value, plus the change from r²SCAN to HSE06 in self-consistent single points, in 96 sites at 520 eV with one mean-value k-point.", "known_error": "With its own structures it did about as well as r²SCAN on those.", "doubts": ["Some of these results are doubtful; see the notes after them."], "barrier_eV": 0.52, "notes_on_the_results": {"doubts": ["r²SCAN's value in the smaller cell, where this and the later corrections are taken, differs from the larger cell's by 0.29 eV."]}}, {"method": "RPA+ on r²SCAN's orbitals", "program": "dft", "how": "r²SCAN's value, plus the change from r²SCAN to exact exchange with random-phase correlation and a local short-range correction, evaluated once on r²SCAN's orbitals. That is for the whole cell of 96 sites at 500 eV, without the cores' correlation, at the one k-point (½, ½, 0).", "known_error": "It wasn't checked on this sort of defect, and was no nearer than r²SCAN to other guests' measured barriers. Another k-point moved its change by up to 0.24 eV in a test with a small gap, and by 0.03 or less in four others.", "barrier_eV": 0.46, "each_run_with_its_scf": ["28.3 minutes on 32 vCPUs, with 30 GiB", "29.1 minutes on 32 vCPUs, with 30 GiB"]}, {"method": "RPA+ on HSE06's orbitals", "program": "dft", "how": "HSE06's value, plus the change from HSE06 to exact exchange with random-phase correlation and a local short-range correction, evaluated once on HSE06's orbitals. That is for the whole cell of 96 sites at 500 eV, without the cores' correlation, at the one k-point (½, ½, 0).", "known_error": "It wasn't checked on this sort of defect, and was no nearer than r²SCAN to other guests' measured barriers. Other k-points moved its change by up to 0.05 eV in five hops in Si and Ge.", "barrier_eV": 0.47, "each_run_with_its_scf": ["49.1 minutes on 32 vCPUs, with 37 GiB", "35.2 minutes on 32 vCPUs, with 37 GiB"]}, {"method": "CCSD(T) embedded in RPA+", "program": "dft", "how": "The value in RPA+ on HSE06's orbitals, plus the change when coupled cluster with singles, doubles and perturbative triples replaces it for a region around the defect, in the same cell and at the same k-point. It keeps about 8 to 11 virtual natural orbitals for each occupied one, with an MP2 correction for more. The rest of the crystal stays in RPA+.", "known_error": "It wasn't checked on this sort of defect, and was no nearer than r²SCAN to other guests' measured barriers. A larger region or more virtual orbitals moved it by up to 0.03 eV in five simple closed-shell hops.", "why_null": "It wasn't run, since a region of whole shells, with all the nearest neighbours of the atoms that change, would have over about 48 occupied orbitals, the limit that was set for these machines' memory.", "barrier_eV": null}], "structures": {"about": "r²SCAN's places in the smaller cell, in Å, of the atoms near the change, at the minimum and then at the saddle, where like atoms are paired by nearness. The saddle needn't lie beside the minimum, so the arrows needn't show a single hop, and an atom's periodic image may be nearer to the guest than the place that is shown.", "unit_cell_ang": [[3.183, 0.0, 0.0], [-1.591, 2.757, 0.0], [0.0, 0.0, 5.183]], "supercell_ang": [[0.0, 0.0, -10.367], [9.549, -5.513, 0.0], [-9.549, -5.513, 0.0]], "atoms": ["K 0.00 0.00 0.00 → 0.00 0.62 -0.03", "N 0.00 -1.09 1.96 → 0.00 -1.19 1.24", "Ga 0.00 -1.15 -2.10 → 0.00 -1.26 -1.46", "N 0.00 -2.98 -1.70 → 0.00 -3.08 -1.68", "Ga 0.00 -2.98 1.78 → 0.00 -2.99 1.71", "Ga -1.73 -0.15 1.93 → -1.66 -0.23 1.78", "Ga 1.73 -0.15 1.93 → 1.66 -0.23 1.78", "N 1.66 -0.12 -1.78 → 1.63 -0.16 -1.68", "N -1.66 -0.12 -1.78 → -1.63 -0.16 -1.67", "N 0.00 -1.10 -4.09 → 0.00 -1.11 -4.13", "Ga 0.00 -1.12 4.00 → 0.00 -1.12 4.24", "N 1.62 1.64 1.01 → 1.68 1.72 1.04", "N -1.62 1.64 1.01 → -1.68 1.72 1.04", "Ga 1.68 1.74 -1.02 → 1.77 1.81 -1.06", "Ga -1.68 1.73 -1.02 → -1.77 1.81 -1.06", "Ga 0.00 -3.09 -3.74 → 0.00 -3.02 -3.65", "N 0.00 2.58 -1.56 → 0.00 2.61 -1.60", "Ga -1.72 -0.09 -3.75 → -1.64 -0.15 -3.62", "Ga 1.72 -0.09 -3.75 → 1.64 -0.15 -3.62", "N 0.00 -3.06 3.76 → 0.00 -2.97 3.67", "Ga 0.00 2.60 1.64 → 0.00 2.66 1.70", "N -1.70 -0.11 3.84 → -1.61 -0.17 3.69", "N 1.70 -0.11 3.84 → 1.61 -0.17 3.69", "Ga 1.58 -3.82 -0.94 → 1.61 -3.88 -0.93", "Ga -1.58 -3.82 -0.94 → -1.60 -3.88 -0.93", "N -1.57 -3.83 1.01 → -1.59 -3.86 1.01", "N 1.57 -3.83 1.01 → 1.59 -3.86 1.01", "N 3.16 -1.07 1.01 → 3.19 -1.09 1.01", "N -3.16 -1.07 1.01 → -3.19 -1.09 1.01", "Ga 3.16 -1.06 -0.97 → 3.18 -1.08 -0.95", "Ga -3.16 -1.06 -0.97 → -3.17 -1.08 -0.95"]}, "run_times": ["r²SCAN single point, in the DFT code, 2 runs (97 atoms): 8 to 12 s each on 16 vCPUs (AMD EPYC, Intel Xeon).", "HSE06 single point, in the DFT code, 2 runs (97 atoms): 40 to 62 s each on 16 vCPUs (AMD EPYC).", "RPA+ single point on r²SCAN's orbitals, in the DFT code, 2 runs (97 atoms): 1,700 to 1,749 s each on 32 vCPUs (AMD EPYC).", "RPA+ single point on HSE06's orbitals, in the DFT code, 2 runs (97 atoms): 2,115 to 2,947 s each on 32 vCPUs (AMD EPYC)."]}